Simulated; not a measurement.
{"formula": "LiMn2(P2O7)2", "space_group": "P1", "property": "refractive index and optical absorption", "method": {"name": "r²SCAN+U by independent particles, moved to HSE06's gap, without excitons, local fields, phonons or spin–orbit coupling", "program": "dft", "known_error": "We have no test on magnets, and in our tests on 54 other crystals with direct gaps over 1.2 eV, it missed the refractive index measured below the gap by 3% on average."}, "notes": ["HSE06 can hold up moments and open a false gap in a compound that is really a metal, as many with one d electron or a mixed valence are.", "The onsets share the error of HSE06's gap. In our tests on 44 magnetic insulators of 3d metals, HSE06 missed the measured gap, mostly an edge of absorption, by 0.7 eV on average, and was usually too wide.", "Coordinates of k are in the reciprocal axes of the conventional cell.", "The remaining notes are on the crystal's structure and ground state.", "In our tests on oxides, the gap in r²SCAN with a U missed measured ones by 0.5 eV on average, and was about as often too wide as too narrow.", "r²SCAN+U can choose the wrong magnetic order, or give one to a crystal that really has none."], "caution": "Some of these results are doubtful; see the notes after them.", "structure": {"cell": {"a": 4.922, "b": 6.238, "c": 8.85, "alpha": 102.89, "beta": 101.19, "gamma": 103.38}, "sites": [["Li", "1a", 0.0208, 0.0052, 0.0056], ["Mn", "1a", 0.4567, 0.4245, 0.3364], ["Mn", "1a", 0.8782, 0.898, 0.5985], ["P", "1a", 0.0323, 0.4227, 0.5882], ["P", "1a", 0.288, 0.8865, 0.3326], ["P", "1a", 0.423, 0.837, 0.8219], ["P", "1a", 0.913, 0.467, 0.1061], ["O", "1a", 0.0807, 0.7422, 0.1599], ["O", "1a", 0.1608, 0.3509, 0.1468], ["O", "1a", 0.1211, 0.9118, 0.4561], ["O", "1a", 0.199, 0.3976, 0.4614], ["O", "1a", 0.1753, 0.9476, 0.8159], ["O", "1a", 0.2449, 0.5623, 0.7551], ["O", "1a", 0.4437, 0.1096, 0.3061], ["O", "1a", 0.5069, 0.7485, 0.3672], ["O", "1a", 0.6185, 0.8802, 0.982], ["O", "1a", 0.5709, 0.8765, 0.6903], ["O", "1a", 0.7359, 0.4412, 0.2268], ["O", "1a", 0.7751, 0.3875, 0.934], ["O", "1a", 0.8037, 0.5522, 0.5435], ["O", "1a", 0.8682, 0.1997, 0.6053]], "relaxed_in": "r²SCAN+U (U = 1.7 eV on Mn)", "starting_structure": "a calculated one from the Materials Project"}, "values": {"refractive_index_at_long_wavelengths": 1.95, "electronic_permittivity": 3.81, "refractive_index_at_589_nm": 1.99, "refractive_index_at_589_nm_by_polarisation": {"at 44° from b": 1.62, "at 40° from c": 2.0, "at 47° from b": 2.3}, "birefringence_at_long_wavelengths": 0.215, "birefringence_at_589_nm": 0.685, "abbe_number": null, "onset_of_direct_absorption_at_1_per_μm_eV": 1.68, "onset_above_band_gap_eV": 0.23, "onset_of_direct_absorption_at_10_per_μm_eV": 1.79, "direct_absorption_at_589_nm_per_μm": 0.032, "efficiency_of_an_ideal_solar_cell_0.5_μm_thick_by_direct_absorption_percent": 21.4}, "ground_state": {"method": "r²SCAN+U", "program": "dft", "energy_above_hull_meV_per_atom": 78, "magnetic_order": "ferromagnetic", "kind_of_order_is_decided_in_this_method": false}, "notes_on_the_results": {"notes": ["Every transition is moved up by 1.00 eV, which makes the least direct gap 1.68 eV, as in HSE06. The band gap in HSE06 is 1.45 eV, and without phonons nothing is absorbed between the two.", "The transition across r²SCAN+U's least direct gap, at the zone-boundary point k = (0.5, 0, 0), is weak: its Kane energy 2|p|²/m is 0.07 eV, as a mean over polarisations. No transition at that point up to 3.0 eV higher has a mean Kane energy of 1 eV.", "Some polarisation reaches 1 per μm at 1.68 eV, and each has done so by 2.17 eV. But they don't all reach it at once until 2.39 eV.", "Up to 9 eV, the mean ε₂, smoothed by 0.1 eV, has peaks of 2.0 at 1.8 eV, 1.9 at 2.5 eV and 2.6 at 5.0 eV.", "Light of 589 nm lies above the direct gap, so the index there is the real part of a complex one, which we haven't tested and which can change fast with the wavelength. The mean index doesn't rise from 656 nm to 486, where it is 1.84 and 1.73, so it has no Abbe number.", "Sunlight (AM1.5G) offers 31.0 mA/cm² above the band gap of 1.45 eV, of which a film 500 nm thick on a mirror, with no reflection at its front, absorbs 20.5 by direct transitions. With only the radiative loss of a perfect absorber with that gap, a film's efficiency would be 21.4%. That is as uncertain as the absorption near the edge.", "The shift exceeds the gap that it corrects, so the strength of the absorption near the edge is uncertain. Where that absorption is strong, the index is uncertain too, even at long wavelengths. In a magnet one shift for all transitions is crude, and those within an ion's own shell, which colour many such crystals, are missing.", "The remaining notes are on the crystal's structure and ground state.", "The crystal's relaxation moved far from the starting structure.", "The magnetic order is undecided, since the lowest states are too close to rank with confidence.", "The gap depends on the order: in r²SCAN+U and on the same k-points, another state, with opposed spins and no net moment, has a gap that is 0.13 eV wider."]}, "run_times": {"this_property": ["HSE06 single point with band energies (21 atoms, 40 k-points, bands at 5 k-points, spin-polarised): 2.6 min on 16 vCPUs (Intel Xeon).", "r²SCAN+U single point with independent-particle optics (21 atoms, 192 k-points, 96-point k-mesh for the optics, 139 bands, k·p interpolation between the k-points, spin-polarised): 3.2 min on 16 vCPUs (Intel Xeon).", "r²SCAN+U single point with independent-particle optics (21 atoms, 192 k-points, 1 k-point for the optics, 37 empty bands, spin-polarised): 2.3 min on 16 vCPUs (Intel Xeon).", "Together these used 2.2 vCPU-hours."]}}